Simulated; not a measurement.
{"formula": "MnSiO3", "space_group": "C2/c", "property": "relaxed structure and ground state", "method": {"name": "revPBE+D3", "program": "dft", "in_general": "The crystal is relaxed with density functional theory in a plane-wave PAW code, using revPBE+D3, with spin. That is revPBE, a GGA functional, with the D3(BJ) correction for dispersion forces. DFT starts from a learned potential's guess (PET-MAD or PET-OMat) where that lies near the starting structure, and from the starting structure too where the guess goes far. A few collinear magnetic orders are tried wherever a moment survives, and the relaxation keeps the starting symmetry unless such an order lowers it. All this is at 0 K, for perfectly ordered crystals, without zero-point energy, spin–orbit coupling or a Hubbard U."}, "caution": "Some of these results are doubtful; see the notes after them.", "structure": {"cell": {"a": 9.771, "b": 9.217, "c": 5.118, "beta": 104.34}, "sites": [["Mn", "4e", 0, 0.1031, 0.25], ["Mn", "4e", 0, 0.7323, 0.25], ["Si", "8f", 0.2022, 0.4136, 0.2667], ["O", "8f", 0.125, 0.2675, 0.1325], ["O", "8f", 0.1255, 0.09, 0.6541], ["O", "8f", 0.1486, 0.4515, 0.5449]], "relaxed_in": "revPBE+D3", "starting_structure": "a measured one from the Crystallography Open Database", "before_relaxation": {"space_group": "P2_1/c", "cell": {"a": 9.627, "b": 9.179, "c": 5.298, "beta": 103.29}, "sites": [["Mn", "4e", 0.2465, 0.0181, 0.4757], ["Mn", "4e", 0.249, 0.6507, 0.4809], ["Si", "4e", 0.0498, 0.1646, 0.805], ["Si", "4e", 0.4569, 0.1615, 0.2431], ["O", "4e", 0.1017, 0.2106, 0.1166], ["O", "4e", 0.1226, 0.659, 0.768], ["O", "4e", 0.1294, 0.0185, 0.7544], ["O", "4e", 0.3709, 0.6587, 0.1921], ["O", "4e", 0.3794, 0.0058, 0.2156], ["O", "4e", 0.3976, 0.2367, 0.4846]]}}, "values": {"volume_Å3_per_atom": 11.16, "density_g_per_cm3": 3.9, "formation_energy_eV_per_atom": -2.235, "band_gap_eV": 2.05, "least_direct_gap_eV": 2.1, "magnetic_order": "antiferromagnetic", "net_spin_moment_μB_per_formula_unit": 0.0, "largest_atomic_spin_moment_μB": 4.09}, "measured": ["The calculation began from the structure of COD 1544671 (Tokonami et al., Mineralogical Journal 9, 424, 1979)."], "notes_on_the_results": {"notes": ["Relaxed MnSiO₃: space group C2/c, 20 atoms in the primitive cell, 11.16 Å³ per atom, 3.90 g/cm³", "The crystal began in space group P2_1/c with 40 atoms in the primitive cell, and ended within 0.03 Å of this higher symmetry.", "Neighbours: Mn1 has 6 O (2 at 2.12, 2 at 2.13 and 2 at 2.28 Å) [MnO₆ octahedron, angles 78 to 97°]. Mn2 has 6 O (2 at 2.03, 2 at 2.17 and 2 at 2.61 Å) [MnO₆ octahedron, uneven bonds, angles 82 to 99°]. Si has 4 O at 1.61 to 1.68 Å [SiO₄ tetrahedron, angles 107 to 116°]. O1 has 1 Si at 1.61 Å and 2 Mn at 2.03 and 2.12 Å. O2 has 1 Si at 1.63 Å and 3 Mn (1 at 2.13, 1 at 2.17 and 1 at 2.28 Å). O3 has 2 Si at 1.67 and 1.68 Å (128° apart) and 1 Mn at 2.61 Å. The shortest Mn–Mn distance is 2.97 Å, Si–Si 3.01 Å and Mn–Si 3.18 Å.", "DFT ends in this structure both from the starting structure and from a learned potential's guess.", "Formation energy: −2.235 eV per atom, from antiferromagnetic γ-Mn (space group I4/mmm, not its usual form), Si (space group Fd-3m) and O₂ molecules.", "D3's coefficients for Mn aren't steady in this crystal. As its lengths go from 85% to 102%, their change moves D3's energy by 154 meV per atom, by the program s-dftd3. In our tests of HSE06+D3, crystals in which it moved by over 8 meV per atom typically came out 2% larger in volume than in r²SCAN+rVV10, and others 3% smaller. So this cell and its energy may be false.", "Magnetism: antiferromagnetic, with no net moment. Spins are opposed in all of the Mn1–Mn2 pairs at 2.97 Å and in all of the Mn1–Mn1 pairs at 3.19 Å. The spins form alternating (001) layers, 2.5 Å apart. The moments within atomic spheres, whose radii are about 0.4 of each atom's shortest bond and so grow with it, are Mn2 ±3.98, Mn1 ±4.09 μB.", "This is the lowest state found from 69 collinear starts. On one structure close to the final one, rougher runs with fewer k-points give the states these energies in meV per Mn, by the share of pairs that are opposed: this order (all of Mn1–Mn2 at 2.97 Å, all of Mn1–Mn1 at 3.19 Å and all of Mn2–Mn2 at 4.93 Å), −75; all of Mn1–Mn2 at 2.97 Å, all of Mn1–Mn1 at 3.19 Å and half of Mn2–Mn2 at 4.93 Å, −74; all of Mn1–Mn2 at 2.97 Å, all of Mn1–Mn1 at 3.19 Å and none of Mn2–Mn2 at 4.93 Å, −72; parallel, 0. With each relaxed and with the full k-points, this state lies 60 meV per Mn below parallel spins. The list leaves out further states, from −70 up.", "Band gap (revPBE+D3): 2.05 eV, indirect, from the zone-boundary point k = (1, 0, −0.5) to Γ. The least direct gap is 2.10 eV, at the zone-boundary point k = (1, 0, −0.5). Here k is in the reciprocal axes of the conventional cell."], "on_the_method": {"caveats": ["D3's coefficients for Mn aren't steady in this crystal. As its lengths go from 85% to 102%, their change moves D3's energy by 154 meV per atom, by the program s-dftd3. In our tests of HSE06+D3, crystals in which it moved by over 8 meV per atom typically came out 2% larger in volume than in r²SCAN+rVV10, and others 3% smaller. So this cell and its energy may be false.", "D3's coefficients change steeply with this crystal's size, which may have given it a false cell, energy, modulus or magnetic order."]}}, "run_times": {"this_calculation": ["The learned potential PET-OMat, first guess at the structure, which DFT may not use (40 atoms): 13 s on 4 vCPUs (Intel Xeon).", "revPBE+D3 single point, 46 runs (40 atoms, spin-polarised): from 10 s (16 k-points, light settings) to 24 s (20 k-points) on 4 vCPUs (AMD EPYC), summing to 13 min.", "revPBE+D3 single point, 32 runs (spin-polarised): from 6 s (40 atoms, 54 k-points, light settings) to 61 s (40 atoms, 90 k-points) on 16 vCPUs, summing to 7.9 min.", "revPBE+D3 relaxation, 12 runs (40 atoms, spin-polarised): from 11 s (16 k-points, 6 steps) to 60 s (24 k-points, 9 steps) on 16 vCPUs, summing to 6.8 min.", "revPBE+D3 single point with band energies, 3 runs (20 atoms, 180 k-points, spin-polarised): from 14 s (bands at 20 k-points) to 31 s (bands at 97 k-points) on 16 vCPUs (AMD EPYC), summing to 65 s.", "s-dftd3, D3 dispersion energies at several volumes (40 atoms): 1 s on 4 vCPUs (AMD EPYC).", "Together these used 5.1 vCPU-hours."]}}